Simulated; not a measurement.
{"formula": "La3Mn2Sb3O14", "space_group": "R-3m", "property": "vacancy", "of": {"defect": "O vacancy", "site": ["O", "18h", 0.1472, 0.8528, 0.4415], "charge": 0}, "method": {"name": "r²SCAN+U (U = 1.7 eV on Mn) supercell, relaxed in a fixed cell", "program": "dft", "known_error": ""}, "notes": ["It is in a ferrimagnetic supercell of 88 atoms that repeats every 10.6 Å.", "With a U, the energy of elemental O has a shift that is fitted to measured formation enthalpies.", "In the compound the chemical potential of O is at most its element's, and wherever it is lower, the vacancy costs less by as much.", "Only the neutral defect was calculated, though in a crystal with a gap a charged one may cost less.", "An element's sites are numbered in the order in which the structure lists them.", "The values leave out spin–orbit coupling.", "The remaining notes are on the crystal's structure and ground state.", "In our tests on oxides of divalent Mn or Ni, the gap in r²SCAN with a U was mostly too narrow, by up to 1.8 eV.", "r²SCAN+U can choose the wrong magnetic order, or give one to a crystal that really has none."], "caution": "The crystal's structure or ground state is in some doubt; see the notes after the results.", "values": {"formation_energy_with_its_atom_put_in_its_element_eV": 3.71, "element_as": "O₂'s fitted energy", "change_of_net_moment_muB": 0.0}, "structure": {"cell": {"a": 7.566, "c": 17.813}, "sites": [["La", "9d", 0.5, 0, 0.5], ["Mn", "3a", 0, 0, 0], ["Mn", "3b", 0, 0, 0.5], ["Sb", "9e", 0.5, 0, 0], ["O", "6c", 0, 0, 0.1131], ["O", "18h", 0.1312, 0.8688, 0.6852], ["O", "18h", 0.1472, 0.8528, 0.4415]], "relaxed_in": "r²SCAN+U (U = 1.7 eV on Mn)", "starting_structure": "a calculated one from the Materials Project"}, "ground_state": {"method": "r²SCAN+U", "program": "dft", "energy_above_hull_meV_per_atom": 0, "magnetic_order": "ferrimagnetic", "kind_of_order_is_decided_in_this_method": false}, "notes_on_the_results": {"notes": ["Of the sites that DFT relaxed, the cheapest is O3.", "Relaxing moves the nearest atoms: 1 Sb by 0.21 Å inwards; 1 Mn by 0.12 Å outwards. The distances that shorten by 0.4 Å or more, to under 3.6 Å, are 3 Mn–O from 2.67 to 2.27 Å and 2 Mn–Sb from 3.78 to 3.38 Å.", "The crystal's gap in r²SCAN+U is 1.59 eV, and the vacancy leaves no level deep in it, and no free electrons or holes. Its filled levels lie in the valence band or near it, so any electrons that it frees lie that low, which doesn't rule out a deep donor.", "Taken as a simple anion's, the vacancy frees two electrons. A U can hold them on single atoms, so relaxations were started with them on chosen atoms, and with none chosen. In the lowest, no single atom with a U takes up much of them. Of the three starts, one ended in that state. The start on 2 Mn at 4.3 Å ended with them on no single atom with a U, 0.07 eV higher. The start with none chosen ended with them on no single atom with a U, 0.07 eV higher. Other placements may be lower.", "The vacancy is set against the supercell relaxed without it, which lies 0.18 eV under the undistorted crystal. A learned potential (PET-OMat) gave DFT its first guesses. It finds the crystal itself ready to distort, as DFT does, so it didn't look for other minima, and one may be lower. Also relaxed: O2, 0.57 eV higher (its largest move is Mn's 0.42 Å and its shortest new contact is Mn–O at 2.26 Å). A further site was relaxed only with that potential, which puts O1 higher, though it can misrank them.", "The remaining notes are on the crystal's structure and ground state.", "The magnetic order is undecided, since the lowest states are too close to rank with confidence."]}, "run_times": {"this_property": ["The learned potential PET-OMat, relaxations of a supercell with a vacancy (87 atoms, 3 defect positions): 63 s on 16 vCPUs (AMD EPYC).", "r²SCAN+U relaxation in a fixed cell, 7 runs (2×2×2 k-mesh, spin-polarised): from 80 s (87 atoms, 6 steps) to 5.5 min (87 atoms, 12 steps) on 16 vCPUs, summing to 21 min.", "r²SCAN+U single point (22 atoms, 32 k-points, spin-polarised): 25 s on 4 vCPUs (Intel Xeon).", "r²SCAN+U single point, 3 runs (spin-polarised): from 14 s (22 atoms, 108 k-points) to 4.1 min (88 atoms, 3×3×3 k-mesh) on 16 vCPUs (Intel Xeon), summing to 7.8 min.", "Together these used 7.9 vCPU-hours.", "Its runs, timed or not, include those on the perfect crystal, but not any shared ones behind its element's energy."]}}